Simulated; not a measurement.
{"formula": "K4Ge9O20", "space_group": "I4_1/a", "property": "Bader charges", "method": {"name": "r²SCAN, with Bader's analysis of the density", "program": "our DFT code", "known_error": "In our tests on over 100 crystals, our DFT code's and VASP's mean charges of an element differed by 0.01 e in the median, and by about 0.3 e at most, in perchlorates, where our DFT code's match a calculation with all the electrons."}, "notes": ["Sites are numbered by element in the order of the structure's list, and are given only where an element's atoms differ by 0.05 e or more.", "A Bader charge is not an oxidation state: in a salt it's usually smaller, and in an alloy it also counts how the atoms share the space.", "Our own script averages the atoms' charges, and gives any maximum of the density on a bond between two like atoms of a non-metal or metalloid to those atoms.", "The remaining notes are on the crystal's structure and ground state.", "The gap in r²SCAN is typically 20 to 30% too narrow, by our tests."], "values": {"mean_charges_e": {"K": 0.88, "Ge": 2.52, "O": -1.31}, "charges_of_unlike_sites_e": {"Ge1": 2.48, "Ge2": 2.54, "Ge3": 2.5}, "mean_basin_volumes_Å3": {"K": 20.3, "Ge": 7.1, "O": 16.0}}, "structure": {"origin_choice": 2, "cell": {"a": 15.777, "c": 7.542}, "sites": [["K", "16f", 0.0861, 0.0569, 0.1561], ["Ge", "4a", 0, 0.25, 0.125], ["Ge", "16f", 0.024, 0.342, 0.7586], ["Ge", "16f", 0.1409, 0.057, 0.683], ["O", "16f", 0.0212, 0.3283, 0.5062], ["O", "16f", 0.0284, 0.3391, 0.0013], ["O", "16f", 0.0375, 0.0571, 0.7628], ["O", "16f", 0.1272, 0.4009, 0.7513], ["O", "16f", 0.1731, 0.4539, 0.3768]], "relaxed_in": "r²SCAN", "starting_structure": "a calculated one from the Materials Project"}, "ground_state": {"method": "r²SCAN", "program": "our DFT code", "energy_above_hull_meV_per_atom": 0, "magnetic_order": "none"}, "run_times": {"this_property": ["Our DFT code, r²SCAN single point with Bader charges (66 atoms, 45 k-points): 42 s on 16 vCPUs (Intel Xeon)."]}}